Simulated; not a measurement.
{"material": "amorphous SiO₂/largely crystalline HfO₂ with an oxide layer of 75% Al and 25% Nb", "family": "dipole layers between amorphous silica and largely crystalline hafnia", "design": {"dopant": "Nb", "codopant": "Al", "share": 75}, "added_cations_1e14_per_cm2": {"Al": 5.44, "Nb": 1.81}, "method": "Learned potentials made this structure. NEP89 quenched the two films, and PET-MAD relaxed them, and then, with every mass set to 25 u, melted the middle of the stack at 5000 K, held it at 3200 K for 4.5 ps, cooled it to 1400 K in 9 ps and then to 100 K, and relaxed it. r²SCAN at 500 eV (PAW, Γ point, dipole correction) then relaxed it for up to 12 steps, towards 0.12 eV/Å. Atoms tagged 0 stayed where the potentials put them, and those tagged 2 moved as one body. The undoped stacks' and crystalline oxides' values were calculated beforehand in the DFT code, with the same PAW files. A threshold shift is the vacuum step of a blank, which is the same stack with a layer of HfO₂, less this stack's.", "check_against_measurements": "This method missed its check: for six elements, differences between mean shifts were 0.32 V off, where 0.25 was allowed and predicting no change gives 0.44. That supports a large change's direction, and not its size. The other quantities are unchecked. Measured with Al alone, in other stacks: +40 mV for each 10¹⁴/cm² (Suarez-Segovia et al., IEEE Electron Device Letters), and +0.12 V for 0.56 nm of its oxide (Zheng et al., IEEE Transactions on Electron Devices, 2022). No measured shift was compared for Nb.", "limits": "There is no silicon channel, gate metal or fixed charge, and the layer was put at the interface by hand. The potentials have no explicit long-range electrostatics. PET-MAD's energies favour large dipoles more than r²SCAN's do, so it probably exaggerates differences between layers. The slab's free faces can set its gap. The melt's height is fixed by an assumed volume for each oxide, which the added thickness mostly repeats.", "note": "This is one small glass. Its step scatters from glass to glass by 0.6 to 1.2 V, depending on the layer, so only the mean of many is a prediction. A state's shares are as the DFT code divides it among the atoms, and another division would give other shares.", "zero_of_the_shifts": "The blank only adds HfO₂ to HfO₂, which should shift nothing, yet its vacuum step lies 0.26 ± 0.05 V from that of the stack with no layer, for an unknown cause. So the zero of these shifts is unsure by about that much, and those from the blank were mostly more negative than the measured ones.", "threshold_shift_of_all_cells_V": {"mean": 0.291, "standard_error": 0.074, "cells": 128, "mean_from_the_stack_with_no_layer": 0.556}, "r2SCAN": {"vacuum_step_hafnia_less_silica_eV": -0.351, "slab_gap_eV": 3.054, "highest_filled_state_shares": {"O": 0.93, "Si": 0.01, "Hf": 0.04, "Al": 0.01, "Nb": 0.0}, "lowest_empty_state_shares": {"O": 0.48, "Si": 0.51, "Hf": 0.0, "Al": 0.0, "Nb": 0.0}, "threshold_shift_V": -1.077, "largest_force_left_eV_per_angstrom": 0.05, "dopants": {"Al": {"effective_coordination_number": 4.08, "oxygen_bond_angstrom": 1.781, "share_of_its_oxygens_on_Si": 0.36, "share_of_its_oxygens_on_Hf": 0.64}, "Nb": {"effective_coordination_number": 4.36, "oxygen_bond_angstrom": 1.908, "share_of_its_oxygens_on_Si": 0.1, "share_of_its_oxygens_on_Hf": 0.9}}, "Si_O_Si_bridges": 42, "oxygens_on_one_Si": 11, "O_O_bonds": 0}, "structure_from_the_learned_potentials": {"cell_angstrom": [10.5, 10.5, 29.0], "elements": "O Si Si Si O O O Si O O O Si Si O Si O Si Si Si O Si O O Si O O O Si Si O O O O O Si O O Si O O Si O O O O Si O O Si O O O O Si O Si O O O Si Si O O Si O O O O O O O O O O O O O O O Hf O O O Hf O O O Hf O O Hf O Hf O O O O Hf O O O Hf O O Hf O O Hf Hf Hf O O O Hf O Hf O O O O O Hf Hf Hf Hf O O O Hf Hf O O Hf O O O Hf Hf Hf O Hf O O O Al O O Al Al Al O Nb Al O O O Al Nb O O O O O O O O", "tags": "0011110000011011100100011010011000111010011111001101010011111000110111101221211111121212122121112112222112212112212122121212211112221222112122211111111111111111111111", "positions_angstrom": [[3.377, 3.662, 5.98], [4.443, 4.417, 6.964], [7.143, 6.588, 9.179], [3.517, 8.131, 16.398], [8.019, 7.494, 12.766], [1.379, 6.818, 11.975], [4.053, 10.207, 8.429], [3.452, 9.07, 7.426], [10.32, 10.194, 5.793], [0.429, 7.787, 7.077], [9.6, 4.135, 7.291], [3.533, 9.164, 12.196], [4.763, 0.049, 9.831], [0.727, 4.237, 5.336], [6.37, 4.968, 14.383], [3.707, 1.254, 10.3], [0.892, 8.192, 11.28], [1.226, 7.245, 8.425], [0.24, 4.218, 8.41], [2.945, 5.244, 13.359], [5.361, 7.169, 6.908], [0.87, 9.965, 8.248], [9.397, 2.346, 5.303], [8.42, 8.327, 11.492], [0.892, 1.272, 10.056], [4.699, 8.564, 6.522], [8.236, 1.882, 10.614], [9.644, 3.925, 5.704], [10.428, 0.563, 8.924], [2.056, 9.316, 11.464], [9.064, 10.379, 9.412], [4.219, 6.012, 6.841], [7.773, 5.666, 7.936], [6.551, 6.678, 5.916], [2.31, 1.923, 10.225], [5.146, 3.638, 10.881], [10.065, 3.715, 9.816], [0.819, 9.331, 6.748], [4.97, 4.548, 15.237], [2.749, 7.837, 8.263], [1.814, 3.294, 6.183], [8.163, 7.522, 10.04], [4.043, 7.06, 15.369], [3.555, 10.106, 13.48], [5.871, 5.196, 12.835], [2.914, 6.28, 12.163], [6.019, 4.172, 6.571], [0.948, 5.666, 8.521], [7.767, 0.389, 10.282], [6.289, 0.508, 9.573], [9.992, 1.498, 7.67], [9.976, 8.757, 11.752], [1.41, 1.772, 5.772], [3.88, 4.279, 10.088], [2.364, 9.515, 6.297], [7.235, 5.285, 6.426], [3.796, 7.604, 12.48], [2.447, 3.46, 10.438], [0.609, 7.862, 9.74], [9.056, 3.213, 11.04], [6.313, 4.684, 11.395], [4.112, 3.984, 8.488], [5.928, 7.349, 8.436], [10.37, 1.303, 6.089], [6.242, 5.786, 10.235], [9.752, 2.989, 12.456], [1.483, 3.366, 7.781], [7.616, 9.758, 11.415], [4.654, 9.54, 11.054], [7.865, 4.266, 11.333], [3.448, 5.704, 10.7], [8.346, 4.826, 5.31], [7.035, 9.367, 17.884], [3.428, 5.35, 21.88], [10.427, 0.1, 21.877], [6.19, 3.838, 17.705], [6.927, 7.878, 21.69], [5.177, 4.066, 19.996], [3.326, 10.071, 18.596], [3.419, 8.374, 19.705], [5.007, 6.772, 20.071], [1.759, 4.029, 19.87], [10.084, 1.723, 17.981], [10.428, 3.876, 23.265], [1.665, 1.513, 19.814], [8.676, 2.583, 23.637], [6.975, 1.334, 18.219], [1.677, 1.213, 22.159], [1.704, 0.884, 16.964], [5.177, 7.835, 23.645], [3.428, 3.875, 23.262], [0.425, 6.986, 17.767], [5.179, 1.212, 22.159], [8.866, 6.672, 19.918], [1.748, 6.758, 19.994], [8.534, 4.015, 19.467], [3.426, 2.624, 21.676], [8.643, 0.191, 18.286], [5.14, 1.467, 20.048], [1.681, 5.023, 23.696], [3.427, 0.097, 21.874], [8.678, 6.468, 22.177], [1.677, 2.582, 23.63], [3.494, 2.216, 15.237], [1.823, 5.466, 18.343], [8.678, 10.279, 23.693], [10.428, 5.352, 21.884], [6.992, 8.142, 19.537], [10.427, 9.132, 23.272], [10.421, 2.978, 19.506], [1.944, 5.427, 16.105], [5.178, 2.582, 23.631], [10.42, 2.628, 21.678], [10.353, 5.287, 15.979], [5.178, 5.022, 23.695], [10.483, 8.07, 19.565], [10.419, 7.879, 21.691], [8.675, 7.836, 23.652], [10.07, 3.186, 15.316], [6.926, 2.626, 21.677], [8.755, 9.232, 19.756], [8.677, 1.216, 22.162], [6.854, 2.776, 19.555], [5.18, 6.464, 22.173], [6.929, 3.875, 23.265], [8.71, 1.498, 20.048], [5.307, 9.249, 19.699], [7.335, 3.654, 14.343], [5.289, 0.081, 18.074], [3.428, 9.131, 23.269], [6.93, 5.351, 21.882], [1.679, 10.278, 23.69], [5.176, 5.439, 18.528], [5.176, 10.278, 23.691], [1.675, 7.836, 23.644], [8.679, 5.024, 23.697], [2.876, 0.33, 15.224], [3.474, 2.856, 19.581], [6.928, 9.13, 23.271], [8.738, 5.388, 16.937], [1.678, 6.465, 22.173], [6.928, 0.098, 21.877], [3.425, 7.876, 21.688], [0.046, 9.498, 17.907], [1.635, 0.12, 18.63], [9.091, 0.334, 16.139], [6.883, 6.507, 18.35], [8.553, 6.868, 14.294], [3.365, 5.499, 15.017], [9.038, 3.68, 13.902], [4.154, 1.915, 17.831], [5.003, 2.728, 16.305], [8.377, 5.541, 18.581], [9.526, 5.359, 14.097], [4.336, 9.562, 16.364], [9.847, 7.492, 15.395], [0.357, 8.319, 16.55], [0.027, 1.432, 15.998], [0.326, 4.26, 17.884], [1.529, 9.301, 19.942], [2.009, 8.718, 16.024], [1.001, 0.669, 14.579], [3.524, 7.306, 17.887], [7.033, 6.293, 14.942], [5.895, 1.268, 15.974], [3.515, 4.408, 18.012]]}, "structure_after_r2SCAN": {"cell_angstrom": [10.5, 10.5, 29.0], "elements": "O Si Si Si O O O Si O O O Si Si O Si O Si Si Si O Si O O Si O O O Si Si O O O O O Si O O Si O O Si O O O O Si O O Si O O O O Si O Si O O O Si Si O O Si O O O O O O O O O O O O O O O Hf O O O Hf O O O Hf O O Hf O Hf O O O O Hf O O O Hf O O Hf O O Hf Hf Hf O O O Hf O Hf O O O O O Hf Hf Hf Hf O O O Hf Hf O O Hf O O O Hf Hf Hf O Hf O O O Al O O Al Al Al O Nb Al O O O Al Nb O O O O O O O O", "tags": "0011110000011011100100011010011000111010011111001101010011111000110111101221211111121212122121112112222112212112212122121212211112221222112122211111111111111111111111", "positions_angstrom": [[3.377, 3.662, 5.98], [4.443, 4.417, 6.964], [7.143, 6.582, 9.186], [3.851, 7.825, 16.224], [8.186, 7.34, 12.772], [1.389, 6.688, 11.987], [4.053, 10.207, 8.429], [3.452, 9.07, 7.426], [10.32, 10.194, 5.793], [0.429, 7.787, 7.077], [9.6, 4.135, 7.291], [3.672, 8.933, 12.139], [4.791, -0.109, 9.851], [0.727, 4.237, 5.336], [6.573, 4.791, 14.348], [3.731, 1.012, 10.498], [0.951, 8.097, 11.313], [1.226, 7.245, 8.425], [0.24, 4.218, 8.41], [3.013, 4.987, 13.265], [5.361, 7.169, 6.908], [0.87, 9.965, 8.248], [9.397, 2.346, 5.303], [8.498, 8.25, 11.524], [0.913, 1.194, 10.088], [4.699, 8.564, 6.522], [8.223, 1.819, 10.589], [9.644, 3.925, 5.704], [10.428, 0.563, 8.924], [2.157, 9.166, 11.513], [9.075, 10.338, 9.395], [4.219, 6.012, 6.841], [7.773, 5.666, 7.936], [6.551, 6.678, 5.916], [2.361, 1.733, 10.362], [5.207, 3.575, 10.852], [10.096, 3.651, 9.792], [0.819, 9.331, 6.748], [5.206, 4.312, 15.184], [2.749, 7.837, 8.263], [1.814, 3.294, 6.183], [8.183, 7.489, 10.052], [4.298, 6.76, 15.153], [3.88, 9.9, 13.377], [6.014, 5.076, 12.833], [2.913, 6.103, 12.142], [6.019, 4.172, 6.571], [0.948, 5.666, 8.521], [7.793, 0.304, 10.304], [6.304, 0.393, 9.616], [9.992, 1.498, 7.67], [10.05, 8.711, 11.77], [1.41, 1.772, 5.772], [3.906, 4.175, 10.088], [2.364, 9.515, 6.297], [7.235, 5.285, 6.426], [3.849, 7.377, 12.466], [2.541, 3.272, 10.453], [0.643, 7.837, 9.762], [9.084, 3.131, 10.996], [6.377, 4.624, 11.354], [4.112, 3.984, 8.488], [5.928, 7.349, 8.436], [10.37, 1.303, 6.089], [6.249, 5.765, 10.237], [9.821, 2.831, 12.37], [1.483, 3.366, 7.781], [7.693, 9.685, 11.456], [4.722, 9.209, 10.906], [7.928, 4.221, 11.242], [3.408, 5.588, 10.649], [8.346, 4.826, 5.31], [7.414, 9.009, 17.726], [3.819, 4.992, 21.72], [10.818, -0.26, 21.717], [6.574, 3.481, 17.522], [7.318, 7.519, 21.53], [5.576, 3.704, 19.821], [3.699, 9.728, 18.436], [3.798, 8.023, 19.548], [5.372, 6.413, 19.9], [2.133, 3.661, 19.715], [10.426, 1.413, 17.814], [10.819, 3.518, 23.106], [2.036, 1.154, 19.65], [9.067, 2.224, 23.478], [7.349, 0.982, 18.045], [2.069, 0.854, 22.0], [2.062, 0.597, 16.833], [5.568, 7.476, 23.486], [3.819, 3.516, 23.103], [0.772, 6.668, 17.606], [5.57, 0.853, 22.0], [9.276, 6.312, 19.776], [2.129, 6.407, 19.834], [8.89, 3.656, 19.34], [3.817, 2.265, 21.517], [9.014, -0.156, 18.134], [5.519, 1.106, 19.879], [2.072, 4.664, 23.537], [3.819, -0.262, 21.714], [9.069, 6.11, 22.017], [2.068, 2.224, 23.471], [3.892, 1.976, 15.086], [2.174, 5.11, 18.211], [9.069, 9.92, 23.534], [10.82, 4.994, 21.725], [7.368, 7.788, 19.383], [10.818, 8.773, 23.113], [10.792, 2.63, 19.364], [2.253, 5.072, 16.012], [5.569, 2.222, 23.472], [10.811, 2.269, 21.519], [10.658, 5.025, 15.862], [5.569, 4.663, 23.536], [10.869, 7.736, 19.429], [10.81, 7.52, 21.531], [9.066, 7.477, 23.492], [10.325, 2.909, 15.198], [7.317, 2.267, 21.518], [9.132, 8.874, 19.594], [9.068, 0.857, 22.003], [7.234, 2.41, 19.402], [5.571, 6.105, 22.014], [7.32, 3.516, 23.105], [9.088, 1.132, 19.885], [5.687, 8.896, 19.541], [7.494, 3.441, 14.292], [5.664, -0.278, 17.927], [3.819, 8.772, 23.109], [7.321, 4.992, 21.722], [2.07, 9.919, 23.531], [5.553, 5.082, 18.368], [5.568, 9.919, 23.532], [2.066, 7.477, 23.484], [9.071, 4.665, 23.538], [3.266, 0.111, 15.144], [3.858, 2.498, 19.414], [7.319, 8.771, 23.112], [9.041, 5.053, 16.792], [2.069, 6.106, 22.014], [7.32, -0.261, 21.717], [3.816, 7.517, 21.529], [0.447, 9.196, 17.79], [2.009, -0.234, 18.476], [9.495, -0.027, 15.968], [7.278, 6.128, 18.247], [8.786, 6.652, 14.261], [3.612, 5.188, 14.89], [9.212, 3.448, 13.884], [4.576, 1.572, 17.644], [5.462, 2.395, 16.133], [8.784, 5.18, 18.463], [9.715, 5.123, 14.016], [4.699, 9.239, 16.198], [10.146, 7.239, 15.292], [0.709, 8.031, 16.421], [0.369, 1.142, 15.855], [0.61, 3.981, 17.792], [1.919, 8.951, 19.804], [2.345, 8.422, 15.888], [1.402, 0.463, 14.44], [3.903, 6.992, 17.702], [7.277, 6.078, 14.937], [6.297, 0.918, 15.738], [3.877, 4.069, 17.9]]}, "run_times": ["melt and quench of 2 cells with the learned potential PET-MAD, 64 runs (166 atoms): 2,433 to 7,485 s each on 4 vCPUs (AMD EPYC, Intel Xeon).", "r²SCAN relaxation, 128 runs (166 atoms): 93 to 1,123 s each on 16 vCPUs (AMD EPYC, Intel Xeon).", "HSE06 single point, 4 runs (166 atoms): 483 to 681 s each on 16 vCPUs (AMD EPYC)."]}